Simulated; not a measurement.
{"material": "amorphous SiO₂/largely crystalline HfO₂ with an oxide layer of Zr, at 10.9×10¹⁴ cations/cm²", "family": "thinner and thicker dipole layers between amorphous silica and largely crystalline hafnia", "design": {"dopant": "Zr", "codopant": null, "share": 50, "cations": 12}, "added_cations_1e14_per_cm2": {"Zr": 10.88}, "method": "Learned potentials made this structure. NEP89 quenched the two films, and PET-MAD relaxed them, and then, with every mass set to 25 u, melted the middle of the stack at 5000 K, held it at 3200 K for 4.5 ps, cooled it to 1400 K in 9 ps and then to 100 K, and relaxed it. r²SCAN at 500 eV (PAW, Γ point, dipole correction) then relaxed it for up to 12 steps, towards 0.12 eV/Å. Atoms tagged 0 stayed where the potentials put them, and those tagged 2 moved as one body. The undoped stacks' and crystalline oxides' values were calculated beforehand in the DFT code, with the same PAW files. A threshold shift is the vacuum step of a blank, which is the same stack with a layer of HfO₂, less this stack's. The blank's layer has as many cations as this one. What HSE06 adds to the blank is taken from a blank with eight. No cell was tested for whether bonds still join the silica to the hafnia.", "check_against_measurements": "At this dose the method failed its check. With La, Al and Y, mean shifts from the blank were 0.37 V off, where predicting no shift gives 0.29, though the three came out in the measured order. From the stack with no layer, which wasn't the check's zero, they were 0.20 V off. The measured values were interpolated or scaled from other doses, and the other elements and quantities are unchecked at this one. No measured shift was compared for Zr.", "limits": "There is no silicon channel, gate metal or fixed charge, and the layer was put at the interface by hand. The potentials have no explicit long-range electrostatics. PET-MAD's energies favour large dipoles more than r²SCAN's do, so it probably exaggerates differences between layers. The slab's free faces can set its gap. The melt's height is fixed by an assumed volume for each oxide, which the added thickness mostly repeats.", "note": "This is one small glass. Its step scatters from glass to glass by 0.6 to 1.2 V, depending on the layer, so only the mean of many is a prediction. A state's shares are as the DFT code divides it among the atoms, and another division would give other shares.", "zero_of_the_shifts": "The blank only adds HfO₂ to HfO₂, which should shift nothing, yet its vacuum step lies 0.41 ± 0.05 V from that of the stack with no layer, for an unknown cause. So the zero of these shifts is unsure by about that much, and those from the blank were mostly more negative than the measured ones. This layer's mean shift is negative from the blank and positive from the stack with no layer, so the calculation doesn't show which way it moves a threshold.", "threshold_shift_of_all_cells_V": {"mean": -0.118, "standard_error": 0.066, "cells": 128, "mean_from_the_stack_with_no_layer": 0.292}, "r2SCAN": {"vacuum_step_hafnia_less_silica_eV": -1.423, "slab_gap_eV": 4.177, "highest_filled_state_shares": {"O": 0.96, "Si": 0.01, "Hf": 0.01, "Zr": 0.03}, "lowest_empty_state_shares": {"O": 0.35, "Si": 0.0, "Hf": 0.12, "Zr": 0.52}, "threshold_shift_V": -0.029, "largest_force_left_eV_per_angstrom": 0.093, "dopants": {"Zr": {"effective_coordination_number": 5.83, "oxygen_bond_angstrom": 2.128, "share_of_its_oxygens_on_Si": 0.33, "share_of_its_oxygens_on_Hf": 0.53}}, "Si_O_Si_bridges": 41, "oxygens_on_one_Si": 14, "O_O_bonds": 0}, "structure_from_the_learned_potentials": {"cell_angstrom": [10.5, 10.5, 30.0], "elements": "O Si O Si O O Si Si O Si O Si O O O O Si O O O O Si Si O O O Si O O O O O Si O O O O Si O O O O Si O O Si Si Si O O O Si O O Si O O O O O O Si Si O O O O O Si Si Si Si O O O O O Hf O Hf O Hf O O O O Hf O O O Hf O O O Hf Hf O O O O O Hf O O O Hf O O O O O Hf Hf Hf Hf Hf Hf O O Hf O O O O Hf Hf O Hf O O Hf O Hf O O O O Hf Hf Hf O O O O Zr Zr O O O Zr O O O O O O O O Zr O O Zr O O O O O O Zr Zr Zr Zr O Zr O O Zr Zr O O", "tags": "110001111000001110101000011001101010100010010100000011001001111111111100121211121111221212211211111221221222122112122122212212122222111122121211111111111111111111111111111111111111", "positions_angstrom": [[6.764, 10.313, 9.578], [9.003, 4.984, 10.473], [5.775, 4.204, 5.381], [0.482, 7.724, 6.024], [7.397, 4.171, 7.391], [5.036, 1.575, 10.927], [6.555, 1.238, 10.347], [3.906, 8.778, 12.285], [5.029, 5.046, 13.098], [7.151, 4.893, 5.944], [1.87, 5.605, 8.26], [2.647, 4.184, 8.27], [4.549, 8.046, 6.282], [10.038, 4.964, 7.256], [7.533, 5.28, 9.848], [7.202, 6.826, 13.212], [6.495, 6.48, 9.625], [0.224, 9.252, 5.48], [7.492, 7.778, 9.672], [6.677, 8.81, 7.395], [9.141, 5.258, 12.048], [1.114, 0.074, 5.932], [10.056, 5.0, 5.624], [2.691, 8.866, 8.185], [0.391, 0.531, 7.301], [3.005, 3.288, 9.699], [3.972, 4.379, 14.149], [0.072, 7.45, 7.6], [1.223, 1.496, 5.151], [10.142, 5.888, 9.733], [2.781, 1.57, 11.934], [8.544, 4.627, 5.12], [2.697, 9.512, 9.691], [0.797, 4.043, 5.144], [3.676, 5.328, 15.43], [3.434, 2.932, 5.435], [6.765, 2.528, 9.405], [5.918, 7.465, 6.913], [4.088, 4.281, 7.534], [10.306, 6.548, 5.142], [5.2, 1.88, 17.291], [8.363, 1.619, 7.486], [0.286, 5.98, 8.28], [9.236, 3.442, 10.111], [2.669, 10.062, 5.986], [8.702, 8.718, 16.261], [9.507, 0.617, 8.108], [7.537, 9.067, 8.741], [5.611, 6.534, 8.205], [2.092, 7.518, 5.972], [8.942, 9.605, 8.213], [4.738, 3.371, 6.338], [10.225, 2.252, 12.147], [9.802, 1.044, 9.666], [7.131, 2.637, 7.875], [1.788, 3.089, 7.398], [2.409, 8.469, 12.768], [5.706, 2.26, 7.108], [6.842, 6.506, 5.976], [7.232, 5.745, 19.154], [3.903, 8.885, 10.654], [9.278, 2.013, 10.872], [5.772, 6.398, 12.592], [5.591, 6.462, 10.972], [1.639, 7.193, 16.939], [1.327, 9.246, 10.548], [7.798, 1.445, 11.397], [2.994, 0.608, 9.485], [3.412, 1.853, 10.45], [0.98, 9.016, 12.17], [1.808, 2.898, 5.76], [3.081, 8.616, 6.62], [8.997, 8.087, 21.01], [2.005, 9.081, 24.876], [5.446, 8.1, 20.931], [5.505, 9.078, 24.872], [0.18, 8.43, 19.214], [0.228, 6.985, 20.735], [7.241, 3.252, 19.294], [3.756, 2.681, 24.438], [2.038, 2.854, 20.941], [3.766, 1.722, 20.716], [0.277, 5.696, 19.131], [3.806, 3.251, 19.185], [3.758, 4.151, 23.047], [7.258, 4.149, 23.056], [5.542, 4.345, 19.627], [2.014, 6.638, 24.82], [3.712, 0.405, 19.129], [0.255, 4.154, 23.06], [7.255, 2.676, 24.443], [0.657, 10.386, 12.954], [5.533, 5.583, 21.22], [9.005, 6.637, 24.828], [3.714, 7.061, 20.781], [0.319, 1.763, 20.788], [3.785, 5.843, 19.216], [3.687, 8.363, 18.968], [1.995, 5.569, 21.17], [2.009, 3.829, 24.868], [7.26, 1.424, 22.856], [5.496, 9.574, 19.434], [3.764, 6.679, 22.862], [0.248, 1.428, 22.861], [9.012, 5.536, 21.122], [5.508, 5.268, 23.344], [0.253, 9.399, 23.062], [7.258, 6.677, 22.865], [5.639, 7.141, 16.325], [3.754, 9.399, 23.055], [9.004, 3.828, 24.876], [7.02, 5.824, 16.964], [2.021, 4.393, 19.451], [3.757, 7.93, 24.449], [3.943, 3.467, 16.867], [0.255, 7.932, 24.456], [9.006, 5.269, 23.352], [1.986, 8.104, 20.949], [5.507, 1.385, 24.808], [7.256, 7.929, 24.452], [3.754, 1.424, 22.856], [9.093, 2.814, 20.902], [7.258, 9.396, 23.058], [5.507, 6.635, 24.822], [8.973, 9.575, 19.489], [0.254, 2.681, 24.446], [5.504, 0.306, 21.128], [5.506, 0.013, 23.339], [0.258, 6.68, 22.87], [9.004, 9.08, 24.88], [2.004, 0.016, 23.345], [5.503, 3.827, 24.869], [7.253, 7.027, 20.755], [1.997, 0.297, 21.14], [7.245, 8.49, 19.278], [8.5, 7.326, 17.16], [2.004, 1.389, 24.813], [9.004, 0.016, 23.346], [7.269, 1.736, 20.727], [2.009, 5.27, 23.346], [0.415, 3.065, 18.978], [9.002, 1.386, 24.819], [2.457, 2.076, 17.042], [5.489, 2.814, 21.028], [1.138, 1.759, 13.441], [9.249, 6.611, 13.488], [5.231, 0.389, 15.235], [0.164, 2.19, 15.263], [1.717, 10.209, 17.391], [10.383, 6.345, 16.677], [9.741, 7.982, 15.238], [4.79, 7.625, 13.118], [2.415, 4.753, 17.48], [7.398, 9.341, 15.526], [8.95, 0.287, 21.168], [7.488, 4.856, 15.361], [9.077, 4.749, 17.357], [5.539, 9.816, 17.408], [3.5, 6.689, 17.111], [8.966, 2.086, 17.321], [5.404, 4.717, 17.555], [6.942, 0.893, 16.813], [3.655, 8.74, 15.968], [4.68, 10.005, 12.994], [9.131, 9.894, 17.294], [7.475, 2.008, 15.263], [2.733, 0.9, 14.67], [0.174, 0.502, 19.229], [9.056, 4.284, 19.417], [4.24, 1.439, 13.658], [1.926, 9.556, 19.406], [0.488, 1.434, 17.31], [10.154, 5.376, 14.93], [8.857, 3.333, 15.685], [2.773, 3.502, 13.512], [10.349, 7.885, 12.434], [3.661, 0.262, 16.82], [5.393, 8.814, 15.081], [7.234, 0.514, 19.09], [4.744, 3.109, 14.92]]}, "structure_after_r2SCAN": {"cell_angstrom": [10.5, 10.5, 30.0], "elements": "O Si O Si O O Si Si O Si O Si O O O O Si O O O O Si Si O O O Si O O O O O Si O O O O Si O O O O Si O O Si Si Si O O O Si O O Si O O O O O O Si Si O O O O O Si Si Si Si O O O O O Hf O Hf O Hf O O O O Hf O O O Hf O O O Hf Hf O O O O O Hf O O O Hf O O O O O Hf Hf Hf Hf Hf Hf O O Hf O O O O Hf Hf O Hf O O Hf O Hf O O O O Hf Hf Hf O O O O Zr Zr O O O Zr O O O O O O O O Zr O O Zr O O O O O O Zr Zr Zr Zr O Zr O O Zr Zr O O", "tags": "110001111000001110101000011001101010100010010100000011001001111111111100121211121111221212211211111221221222122112122122212212122222111122121211111111111111111111111111111111111111", "positions_angstrom": [[6.755, 10.299, 9.579], [8.94, 4.984, 10.418], [5.775, 4.204, 5.381], [0.482, 7.724, 6.024], [7.397, 4.171, 7.391], [5.046, 1.547, 10.946], [6.57, 1.223, 10.33], [3.674, 8.703, 12.229], [4.891, 5.026, 12.74], [7.151, 4.893, 5.944], [1.87, 5.605, 8.26], [2.647, 4.184, 8.27], [4.549, 8.046, 6.282], [10.038, 4.964, 7.256], [7.45, 5.281, 9.856], [6.997, 7.027, 12.972], [6.473, 6.514, 9.597], [0.224, 9.252, 5.48], [7.519, 7.769, 9.65], [6.677, 8.81, 7.395], [9.035, 5.234, 11.996], [1.114, 0.074, 5.932], [10.056, 5.0, 5.624], [2.691, 8.866, 8.185], [0.391, 0.531, 7.301], [3.042, 3.309, 9.666], [3.708, 4.502, 13.747], [0.072, 7.45, 7.6], [1.223, 1.496, 5.151], [10.104, 5.883, 9.715], [2.796, 1.665, 11.811], [8.544, 4.627, 5.12], [2.612, 9.534, 9.652], [0.797, 4.043, 5.144], [3.611, 5.485, 15.046], [3.434, 2.932, 5.435], [6.707, 2.514, 9.39], [5.918, 7.465, 6.913], [4.088, 4.281, 7.534], [10.306, 6.548, 5.142], [5.082, 2.037, 16.815], [8.363, 1.619, 7.486], [0.286, 5.98, 8.28], [9.143, 3.454, 9.976], [2.669, 10.062, 5.986], [8.738, 8.859, 15.92], [9.507, 0.617, 8.108], [7.537, 9.067, 8.741], [5.611, 6.534, 8.205], [2.092, 7.518, 5.972], [8.942, 9.605, 8.213], [4.738, 3.371, 6.338], [10.185, 2.439, 12.036], [9.802, 1.06, 9.652], [7.131, 2.637, 7.875], [1.788, 3.089, 7.398], [2.162, 8.495, 12.69], [5.706, 2.26, 7.108], [6.842, 6.506, 5.976], [7.142, 5.93, 18.716], [3.745, 8.836, 10.614], [9.251, 2.066, 10.804], [5.595, 6.454, 12.417], [5.441, 6.589, 10.814], [1.612, 7.465, 16.611], [1.201, 9.342, 10.434], [7.801, 1.459, 11.37], [3.022, 0.614, 9.415], [3.432, 1.866, 10.346], [0.772, 9.117, 12.048], [1.808, 2.898, 5.76], [3.081, 8.616, 6.62], [8.923, 8.284, 20.552], [1.923, 9.295, 24.394], [5.368, 8.31, 20.474], [5.424, 9.293, 24.39], [0.116, 8.613, 18.775], [0.156, 7.187, 20.266], [7.165, 3.422, 18.833], [3.674, 2.895, 23.956], [1.965, 3.052, 20.476], [3.687, 1.917, 20.238], [0.175, 5.894, 18.646], [3.716, 3.449, 18.705], [3.676, 4.365, 22.565], [7.176, 4.364, 22.574], [5.466, 4.536, 19.142], [1.932, 6.852, 24.339], [3.647, 0.588, 18.674], [0.173, 4.368, 22.578], [7.173, 2.891, 23.961], [0.57, 10.546, 12.762], [5.438, 5.788, 20.742], [8.923, 6.851, 24.346], [3.662, 7.241, 20.287], [0.241, 1.967, 20.328], [3.769, 6.024, 18.702], [3.639, 8.551, 18.521], [1.92, 5.766, 20.668], [1.927, 4.044, 24.386], [7.178, 1.639, 22.375], [5.425, 9.766, 18.964], [3.682, 6.893, 22.38], [0.166, 1.642, 22.38], [8.941, 5.745, 20.666], [5.426, 5.482, 22.862], [0.171, 9.613, 22.58], [7.177, 6.891, 22.384], [5.604, 7.298, 16.008], [3.672, 9.613, 22.574], [8.922, 4.042, 24.394], [7.015, 5.992, 16.539], [1.92, 4.566, 18.981], [3.675, 8.144, 23.967], [3.814, 3.645, 16.444], [0.173, 8.147, 23.974], [8.924, 5.483, 22.87], [1.929, 8.29, 20.486], [5.425, 1.599, 24.326], [7.174, 8.143, 23.97], [3.673, 1.638, 22.374], [9.004, 3.008, 20.471], [7.176, 9.611, 22.576], [5.425, 6.849, 24.34], [8.906, 9.759, 19.042], [0.172, 2.895, 23.964], [5.438, 0.515, 20.652], [5.425, 0.227, 22.857], [0.176, 6.894, 22.388], [8.922, 9.294, 24.398], [1.922, 0.23, 22.863], [5.421, 4.041, 24.387], [7.168, 7.236, 20.29], [1.93, 0.502, 20.68], [7.171, 8.69, 18.829], [8.484, 7.494, 16.847], [1.922, 1.603, 24.331], [8.922, 0.231, 22.864], [7.181, 1.924, 20.253], [1.927, 5.484, 22.864], [0.3, 3.262, 18.555], [8.92, 1.6, 24.337], [2.343, 2.248, 16.655], [5.399, 3.02, 20.546], [1.173, 1.943, 13.224], [9.052, 6.66, 13.36], [5.406, 0.55, 14.8], [0.115, 2.365, 14.949], [1.663, 10.357, 16.963], [10.43, 6.48, 16.399], [9.79, 8.076, 14.954], [4.509, 7.529, 13.032], [2.263, 4.958, 17.023], [7.455, 9.472, 15.154], [8.858, 0.489, 20.699], [7.671, 5.317, 14.816], [8.931, 4.863, 16.959], [5.498, 9.988, 16.938], [3.452, 6.912, 16.664], [8.878, 2.208, 16.858], [5.436, 4.788, 17.046], [6.881, 1.162, 16.375], [3.64, 8.909, 15.562], [4.58, 9.899, 12.841], [9.202, 10.066, 16.897], [7.338, 2.418, 14.866], [2.821, 1.026, 14.376], [0.121, 0.67, 18.815], [8.953, 4.461, 19.004], [4.396, 1.423, 13.31], [1.864, 9.733, 18.963], [0.388, 1.543, 16.891], [10.232, 5.476, 14.692], [8.871, 3.563, 15.263], [2.349, 3.844, 13.22], [10.086, 8.027, 12.244], [3.576, 0.431, 16.369], [5.445, 8.941, 14.77], [7.165, 0.71, 18.609], [4.47, 3.201, 14.469]]}, "run_times": ["melt and quench of 2 cells with the learned potential PET-MAD, 64 runs (180 atoms): 3,702 to 5,894 s each on 4 vCPUs (AMD EPYC, Intel Xeon).", "r²SCAN relaxation, 128 runs (180 atoms): 91 to 1,520 s each on 16 vCPUs (AMD EPYC, Intel Xeon).", "HSE06 single point, 4 runs (180 atoms): 464 to 622 s each on 16 vCPUs (AMD EPYC)."]}